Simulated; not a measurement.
{"formula": "ZrGeTe", "space_group": "P4/nmm", "property": "relaxed structure and formation energy", "method": {"name": "r²SCAN", "program": "dft", "known_error": "On layered and molecular crystals in our tests, it missed measured formation enthalpies by 0.09 eV per atom on average, and without dispersion forces made volumes 4% too large. Its competing phases and elements may have used one too. Put on one zero, their energies agreed within 0.13 meV per atom in nine of ten, but about one magnetic run in fifty ended in another state."}, "notes": ["A learned potential took the relaxation's first steps, and DFT finished it. No distortion of lower symmetry was looked for, except any that an order of spins or orbitals brings, so the crystal may be unstable against one.", "The values with spin–orbit coupling rest on a further run, with no atom moved. All the others leave it out.", "The hull is built from a list of measured and predicted phases of these elements, in the same method. Most of those were relaxed by a learned potential and then loosely by DFT, which in a few left the potential's cell as it was.", "In our tests the cohesive energies of 22 transition metals missed by 0.4 eV per atom on average, and a compound carries its elements' errors in proportion.", "The states at the Fermi level are averaged over about 0.1 eV.", "Our list of phases has no other structure of this formula, so none was compared."], "caution": "Some of these results are doubtful; see the notes after them.", "values": {"formation_energy_eV_per_atom": -0.894, "energy_above_hull_meV_per_atom": 0, "cohesive_energy_eV_per_atom": 4.84, "band_gap_eV": 0.0, "states_at_fermi_level_per_eV_per_atom": 0.22, "unenhanced_sommerfeld_coefficient_mJ_per_K2_per_mol_of_atoms": 0.51, "density_g_per_cm3": 6.76, "volume_Å3_per_atom": 23.87, "magnetic_order": "none", "formation_energy_with_spin_orbit_eV_per_atom": -0.891, "band_gap_with_spin_orbit_eV": 0.0, "states_at_fermi_level_with_spin_orbit_per_eV_per_atom": 0.22, "dimensions_of_bonding": 2, "is_polar": false, "nearest_neighbours_Å": {"Ge–Ge": 2.66, "Zr–Ge": 2.87, "Zr–Te": 2.97}, "neighbours": {"Zr": "4 Ge at 2.87 Å, 4 Te at 2.97 Å and 4 Zr at 3.76 Å", "Ge": "4 Ge at 2.66 Å and 4 Zr at 2.87 Å", "Te": "4 Zr at 2.97 Å"}, "lowest_mixture_of_other_formulas": [{"formula": "ZrGe2", "space_group": "Cmcm", "share_of_atoms": 0.5, "formation_energy_eV_per_atom": -0.625, "structure_is_from": "the Materials Project"}, {"formula": "ZrTe2", "space_group": "P-3m1", "share_of_atoms": 0.5, "formation_energy_eV_per_atom": -1.065, "structure_is_from": "the Materials Project"}], "energy_above_that_mixture_meV_per_atom": -49}, "measured": ["Measured at an unlisted temperature: a = 3.866 Å and c = 8.599 Å (Recueil des Travaux Chimiques des Pays-Bas et de la Belgique 83, 776, 1964; COD 1527645). The relaxed volume is 11.4% larger. In the measured cell, the relaxed fractional coordinates put the farthest atom 0.30 Å from its measured place. One Zr atom's 5 nearest Te in the measured crystal lie at a mean of 3.00 Å, and in the relaxed one the same atoms lie at a mean of 3.27 Å. One Ge atom's 4 nearest Ge in the measured crystal lie at a mean of 2.73 Å, and in the relaxed one the same atoms lie at a mean of 2.66 Å. Either the calculation or the measurement may be at fault, since published coordinates are often much less sure than the cell.", "The measured resistivity is 50 μΩ cm, in the basal plane, 12 μΩ cm of it residual, at room temperature, by four-point measurement, on a single crystal (Hosen et al., arXiv:1711.08011, 2017).", "Measured: band gap 0 eV (tetragonal ZrSiS-type (PbFCl-type), metallic, no gap).", "Measured: density 7.51 g/cm³ (tetragonal, directly measured, not X-ray).", "Measured: density 7.66 g/cm³ (tetragonal, X-ray density).", "Measured: volume 21.42 Å³/atom (diffraction)."], "structure": {"origin_choice": 2, "cell": {"a": 3.764, "c": 10.11}, "sites": [["Zr", "2c", 0.25, 0.25, 0.2137], ["Ge", "2a", 0.75, 0.25, 0], ["Te", "2c", 0.25, 0.25, 0.6562]], "relaxed_in": "r²SCAN", "before_relaxation": {"source": "a measured one from the Crystallography Open Database", "space_group": "P4/nmm", "origin_choice": 2, "cell": {"a": 3.866, "c": 8.599}, "sites": [["Zr", "2c", 0.25, 0.25, 0.249], ["Ge", "2a", 0.75, 0.25, 0], ["Te", "2c", 0.25, 0.25, 0.628]]}}, "notes_on_the_results": {"notes": ["The crystal's relaxation moved far from the starting structure.", "Its volume ends 11% larger and its cell's c ends 18% longer than in the measured structure from which it began, which is beyond the usual error.", "Through its 4 Te, Zr shares edges with 4 Zr, and corners with 4 Zr (Zr–Te–Zr 127°). That count leaves out Ge.", "The strongest bonds, judged by their lengths, form layers, and the shortest contact between those is Te–Te at 4.13 Å.", "The formation energy is relative to ω-Zr (lower in r²SCAN than its usual form), diamond Ge and trigonal Te.", "The relaxed crystal is itself among the listed phases, one from the Materials Project, and the Materials Project or the COD lists a sample in its space group.", "No lower state came from starting with parallel spins.", "It has no gap, as the valence and conduction bands overlap, by at least 0.64 eV.", "With spin–orbit coupling it has no gap, as the valence and conduction bands overlap by at least 0.59 eV. Without it there is none, as they overlap by at least 0.64 eV. The two overlaps come from different k-points, so a change in them needn't all be the coupling's."]}, "run_times": {"relaxation_and_ground_state": ["r²SCAN single point, 4 runs (6 atoms): from 5 s (256 k-points, light settings) to 14 s (256 k-points, spin-polarised, light settings) on 4 vCPUs (AMD EPYC), summing to 34 s.", "r²SCAN relaxation, 2 runs (6 atoms): 16 s (256 k-points, 6 steps) and 18 s (128 k-points, 10 steps) on 4 vCPUs (AMD EPYC).", "r²SCAN relaxation (6 atoms, 588 k-points, 7 steps): 14 s on 16 vCPUs (AMD EPYC).", "r²SCAN single point with band energies, 3 runs (6 atoms, 324 k-points): from 10 s (bands at 27 k-points) to 16 s (bands at 164 k-points) on 4 vCPUs (AMD EPYC), summing to 36 s.", "r²SCAN single point with band energies (6 atoms, 324 k-points, bands at 460 k-points): 8 s on 16 vCPUs (AMD EPYC).", "r²SCAN single point with density of states (6 atoms, 128 k-points, 1,024-point k-mesh for the density of states): 14 s on 4 vCPUs (AMD EPYC).", "r²SCAN+SOC single point with density of states (6 atoms, 128 k-points, 1,024-point k-mesh for the density of states): 12 s on 16 vCPUs (AMD EPYC).", "r²SCAN+SOC single point with band energies (6 atoms, 128 k-points, bands at 14 k-points): 20 s on 4 vCPUs (AMD EPYC).", "Together these used 18 vCPU-minutes."]}}